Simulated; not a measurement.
{"formula": "MnTiO3", "space_group": "R-3", "property": "relaxed structure and ground state", "method": {"name": "BLYP", "program": "dft", "in_general": "The crystal is relaxed with density functional theory in a plane-wave PAW code, using BLYP, a GGA functional, with spin. DFT starts from a learned potential's guess (PET-MAD or PET-OMat) where that lies near the starting structure, and from the starting structure too where the guess goes far. A few collinear magnetic orders are tried wherever a moment survives, and the relaxation keeps the starting symmetry unless such an order lowers it. All this is at 0 K, for perfectly ordered crystals, without zero-point energy, spin–orbit coupling, a Hubbard U or long-range dispersion forces."}, "values": {"volume_Å3_per_atom": 11.25, "density_g_per_cm3": 4.45, "formation_energy_eV_per_atom": -2.542, "band_gap_eV": 1.35, "least_direct_gap_eV": 1.44, "magnetic_order": "antiferromagnetic", "net_spin_moment_μB_per_formula_unit": 0.0, "largest_atomic_spin_moment_μB": 3.94}, "structure": {"cell": {"a": 5.183, "c": 14.507}, "sites": [["Mn", "6c", 0, 0, 0.1427], ["Ti", "6c", 0, 0, 0.3542], ["O", "18f", 0.0134, 0.3708, 0.9221]], "relaxed_in": "BLYP", "starting_structure": "a measured one from the Crystallography Open Database", "before_relaxation": {"space_group": "R-3", "cell": {"a": 5.139, "c": 14.286}, "sites": [["Mn", "6c", 0, 0, 0.1398], ["Ti", "6c", 0, 0, 0.3522], ["O", "18f", 0.0133, 0.3759, 0.9241]]}}, "measured": ["Measured at an unlisted temperature: a = 5.139 Å and c = 14.286 Å (Liferovich and Mitchell, Physics and Chemistry of Minerals, 2005; COD 9007384). The relaxed volume is 3.3% larger. In the measured cell, the relaxed fractional coordinates put every atom within 0.05 Å of its measured place."], "notes_on_the_results": {"notes": ["Relaxed MnTiO₃: space group R-3, 10 atoms in the primitive cell, 11.25 Å³ per atom, 4.45 g/cm³", "Neighbours: Mn has 6 O (3 at 2.11 and 3 at 2.29 Å) [MnO₆ octahedron, angles 75 to 102°]. Ti has 6 O (3 at 1.90 and 3 at 2.15 Å) [TiO₆ octahedron, uneven bonds, angles 80 to 102°]. O has 2 Ti at 1.90 and 2.15 Å and 2 Mn at 2.11 and 2.29 Å. The shortest Ti–Ti distance is 3.05 Å, Mn–Ti 3.07 Å and Mn–Mn 3.07 Å.", "Formation energy: −2.542 eV per atom, from α-Mn (space group I-43m, taken as ferrimagnetic, unlike the real metal), hcp Ti (space group P6_3/mmc) and O₂ molecules.", "Magnetism: antiferromagnetic, with no net moment. Spins are opposed in all of the Mn–Mn pairs at 3.07 Å and in all at 4.14 Å. The spins form alternating (012) layers, 1.6 to 2.2 Å apart. The moments within atomic spheres, whose radii are about 0.4 of each atom's shortest bond and so grow with it, are Mn ±3.94 μB.", "This is the lowest state found from eight collinear starts. On the structure relaxed from parallel spins, rougher runs with fewer k-points give the states these energies in meV per Mn, by the share of Mn–Mn pairs that are opposed: this order (all at 3.10 Å and all at 4.04 Å), −70; all at 3.10 Å and none at 4.04 Å, −67; 2/3 at 3.10 Å and none at 4.04 Å, −55; 2/3 at 3.10 Å and all at 4.04 Å, −51; parallel, 0. With each relaxed and with the full k-points, this state lies 75 meV per Mn below parallel spins. The list leaves out further states, from −35 up.", "Band gap (BLYP): 1.35 eV, indirect, from a point near k = (0.44, −0.06, 0.8) to the zone-boundary point k = (0, 0.5, 1). The least direct gap is 1.44 eV, at a point near k = (0.11, 0.39, 0.37). Here k is in the reciprocal axes of the conventional cell."]}, "run_times": {"this_calculation": ["BLYP single point, 11 runs (spin-polarised): from 2 s (10 atoms, 4×4×4 k-mesh, light settings) to 18 s (10 atoms, 7×7×7 k-mesh) on 4 vCPUs, summing to 80 s.", "BLYP relaxation, 2 runs (10 atoms, 98 k-points, spin-polarised): 19 s (8 steps) and 64 s (9 steps) on 4 vCPUs (AMD EPYC).", "BLYP single point with band energies (10 atoms, 7×7×7 k-mesh, bands at 92 k-points, spin-polarised): 11 s on 16 vCPUs (AMD EPYC).", "BLYP single point with band energies, 2 runs (10 atoms, 7×7×7 k-mesh, spin-polarised): 26 s (bands at 52 k-points) and 50 s (bands at 15 k-points) on 4 vCPUs.", "Together these used 19 vCPU-minutes."]}}